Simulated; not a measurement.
{"formula": "Na2Y2PaS6", "space_group": "C2/m", "property": "magnetic ordering temperature, exchange couplings and magnons", "method": {"name": "r²SCAN+rVV10 fit to collinear orders' energies, with a classical Monte Carlo", "program": "The DFT code and UppASD 6.0.2", "known_error": "Our tests had too few crystals with such spins to give its error."}, "notes": ["These values belong to the calculated collinear order, which may well not be the real one, and another order would have others.", "The couplings are from the energies of collinear orders, with the relaxed crystal held. 10 runs were made, in cells of up to 22 atoms. The k-meshes have 40 to 50 points.", "The Curie–Weiss temperature is much rougher than an ordering temperature, and can have the wrong sign where couplings compete.", "With the same couplings, quantum spins S would have mean-field and Curie–Weiss temperatures (S + 1)/S times as large as these classical ones.", "The remaining notes are on the crystal's structure and ground state.", "Few compounds of Pa have been made, so a missing competing phase is likelier than usual.", "A partly filled 5f shell has several states in r²SCAN, and a calculation can end in one that is up to 0.1 eV per atom above the lowest, with another gap and another ranking of the magnetic orders.", "r²SCAN puts the filled 5f levels of protactinium too high and the empty ones too low, so the real gap may be much wider than r²SCAN's.", "With spin–orbit coupling a gap in r²SCAN+rVV10 is usually too narrow, so it needn't be nearer the real one than the gap without.", "r²SCAN+rVV10 can choose the wrong magnetic order, or give one to a crystal that really has none."], "caution": "The crystal's structure or ground state is in some doubt; see the notes after the results.", "structure": {"cell": {"a": 6.922, "b": 11.965, "c": 6.951, "beta": 109.38}, "sites": [["Na", "4g", 0, 0.1685, 0], ["Y", "4h", 0, 0.3346, 0.5], ["Pa", "2c", 0, 0, 0.5], ["S", "4i", 0.2531, 0, 0.2729], ["S", "8j", 0.2393, 0.1679, 0.7263]], "relaxed_in": "r²SCAN+rVV10", "starting_structure": "a calculated one from the Alexandria database"}, "values": {"curie_temperature_K": null}, "ground_state": {"method": "r²SCAN+rVV10", "program": "dft", "energy_above_hull_meV_per_atom": 46, "magnetic_order": "ferromagnetic", "kind_of_order_is_decided_in_this_method": false}, "notes_on_the_results": {"notes": ["Because of the f moments of Pa, none of the figures below is given as a value.", "They are fitted to E = −Σ J e·e over pairs of unit vectors, so a positive J favours parallel spins. There are 5 couplings, out to 9.0 Å, which take in those of longer bonds. They have as many terms as there are energies, so nothing tests the fit. The spins are Pa 1.0 μB, by the orders' net moments. Spin–orbit coupling is left out, and the functional describes the f moments of Pa badly, so what follows may be far from the truth.", "The chief couplings in meV, each with the first atom's number of such neighbours: Pa–Pa +0.80 (4 at 6.91 Å), +0.70 (2 at 6.91 Å), +0.03 (2 at 6.95 Å), 0.00 (2 at 8.02 Å), 0.00 (4 at 8.95 Å).", "All of one atom's couplings add up to: Pa +4.67 meV.", "In the model this order is stable against every small turn, so no spiral, canting or other order lies lower.", "In a classical Monte Carlo (UppASD) it orders at 11 K, against 18 K in mean field. The Curie–Weiss temperature is +18 K for these classical spins.", "Magnons, by UppASD's linear spin-wave theory without anisotropy: their band is 14 meV wide, and the stiffness D of ħω = Dq² is 34 meV Å², the geometric mean of three principal values that run from 3.2 to 110. That is an exchange stiffness A of 0.05 pJ/m.", "The remaining notes are on the crystal's structure and ground state.", "The ground state's moments on protactinium are the spins alone, without the orbital moments that spin–orbit coupling brings. The real moments on protactinium, and their order, may be quite different, or they may vanish.", "The magnetic order is undecided, since the lowest states are too close to rank with confidence.", "The gap depends on the order: in r²SCAN+rVV10 and on the same k-points, another state, with opposed spins and no net moment, has a gap that is 0.06 eV wider."]}, "run_times": {"this_property": ["r²SCAN+rVV10 single point, 10 runs (22 atoms, spin-polarised): from 21 s (45 k-points) to 60 s (48 k-points) on 16 vCPUs (Intel Xeon), summing to 5.8 min.", "UppASD, classical Heisenberg Monte Carlo temperature scan with the model's ground state and spin waves (1 spin and 7 couplings per cell, supercells of some thousands of spins): 31 s on 16 vCPUs (AMD EPYC).", "Together these used 1.7 vCPU-hours."]}}